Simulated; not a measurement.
{"formula": "Rb3NpSn2Te6", "space_group": "C2/m", "property": "electric field gradients and quadrupole couplings", "method": {"name": "r²SCAN+rVV10", "program": "dft", "known_error": "In our tests on 74 crystals, none a known magnet or with a U, 83 quadrupole couplings lay typically 10% from the measured ones, but small ones can be far off, and in four salts with nearly degenerate d orbitals Fe's Mössbauer splittings were mostly 1.6 to 3 times too large."}, "notes": ["The gradients are for atoms at rest. Vzz is the tensor's principal value of largest size. A coupling is the size of eQVzz/h, for the isotope's tabulated quadrupole moment Q (Stone, IAEA, INDC(NDS)-0833, 2021). A site's number counts its element's sites in the structure's order.", "Spin–orbit coupling is left out, which can move the gradients at and beside Np, Sn and Te. In our tests it moved some heavy elements' by next to nothing, and Bi's in Bi₂Se₃ by over half.", "The gradients are those of the magnetic state, whose order, uneven filling of the orbitals or slight distortion can give a site a gradient or an asymmetry that the structure's symmetry forbids. Where it makes a site's atoms differ, the largest is given. An NQR line leaves out the hyperfine field of that order, which would split it.", "The remaining notes are on the crystal's structure and ground state.", "A partly filled 5f shell has several states in r²SCAN, and a calculation can end in one that is up to 0.1 eV per atom above the lowest, with another gap and another ranking of the magnetic orders. In our tests, r²SCAN's volumes for metals with moments on uranium, plutonium or americium ran from 6% too small to 15% too large.", "The ground state's moments on neptunium are the spins alone, without the orbital moments that spin–orbit coupling brings. The real moments on neptunium, and their order, may be quite different, and in many such metals they vanish.", "r²SCAN+rVV10 can give a metal moments that are too large, or that the real one lacks, and can choose the wrong order."], "caution": "Some of these results are doubtful; see the notes after them.", "structure": {"cell": {"a": 7.891, "b": 13.677, "c": 8.757, "beta": 107.48}, "sites": [["Rb", "2a", 0, 0, 0], ["Rb", "4g", 0, 0.3295, 0], ["Np", "2d", 0, 0.5, 0.5], ["Sn", "4h", 0, 0.166, 0.5], ["Te", "4i", 0.2406, 0, 0.6993], ["Te", "8j", 0.2287, 0.337, 0.6979]], "relaxed_in": "r²SCAN+rVV10", "starting_structure": "a calculated one from the Alexandria database"}, "values": {"sites": {"Rb1": {"Vzz_1e21_V_per_m2": -3.61, "asymmetry": 0.16, "Vzz_axis": "at 42° to its shortest bond (to Te)", "isotope": "87Rb", "quadrupole_coupling_size_MHz": 11.7, "highest_NQR_line_MHz": 5.86}, "Rb2": {"Vzz_1e21_V_per_m2": -3.55, "asymmetry": 0.09, "Vzz_axis": "at 43° to its shortest bond (to Te)", "isotope": "87Rb", "quadrupole_coupling_size_MHz": 11.4, "highest_NQR_line_MHz": 5.73}, "Np": {"Vzz_1e21_V_per_m2": null}, "Sn": {"Vzz_1e21_V_per_m2": -1.13, "asymmetry": 0.06}, "Te1": {"Vzz_1e21_V_per_m2": -18.5, "asymmetry": 0.39}, "Te2": {"Vzz_1e21_V_per_m2": -18.2, "asymmetry": 0.46}}}, "ground_state": {"method": "r²SCAN+rVV10", "program": "dft", "energy_above_hull_meV_per_atom": 51, "magnetic_order": "antiferromagnetic"}, "notes_on_the_results": {"notes": ["In 10²¹ V/m², Vzz comes out as +7.34 (asymmetry 0.09) at Np. That isn't given as a value, since the f shell may be partly filled, and this calculation can't be relied on for which of its orbitals are filled.", "At Sn, Te1 and Te2, a coarser mesh of k-points may change the gradient by up to a quarter, or by 0.04 × 10²¹ V/m² where it is small.", "The remaining notes are on the crystal's structure and ground state.", "The ground state's Fermi level lies about 0.3 eV below a gap of about 0.3 eV, with 2 holes between them for every 24 atoms. DFT can miss strong correlation in the 5f bands of neptunium, so the real states at the Fermi level may be quite different."]}, "run_times": {"this_property": ["r²SCAN+rVV10 single point with electric field gradients, 2 runs (24 atoms, spin-polarised): 6.7 min (120 k-points) and 28 min (224 k-points) on 16 vCPUs (Intel Xeon)."]}}